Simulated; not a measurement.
{"formula": "La3MoO7", "space_group": "Pmn2_1", "property": "surface energy and band edges", "of": {"face": "(1 1 0)", "terminations": ["half a plane of O, with O at 0.44 Å, O at 0.56 Å, 2 O at 0.81 Å, 2 O at 0.99 Å, 2 La at 1.38 Å, La2Mo2 at 1.56 Å, 2 La at 1.73 Å, 2 O at 2.12 Å, 2 O at 2.31 Å, O at 2.55 Å, O at 2.67 Å, 2 O at 3.14 Å and 2 O at 3.71 Å beneath it as cut", "half a plane of O, with 2 O at 0.54 Å, 2 O at 0.80 Å, 2 O at 1.03 Å, 2 La at 1.39 Å, La2Mo2 at 1.56 Å, 2 La at 1.73 Å, 2 O at 2.10 Å, 2 O at 2.32 Å, 2 O at 2.59 Å, 2 O at 3.15 Å and O at 3.62 Å beneath it as cut"]}, "method": {"name": "r²SCAN+U (U = 2.7 eV on Mo) on a slab", "program": "dft"}, "notes": ["Those differ slightly, which adds to the error of any difference between the runs, and can by itself fail a check.", "The cut leaves half of one plane on each side, and a face that ends in a whole plane can have very different values.", "The cut breaks 13.5 La–O (2.43 to 2.67 Å) and 1.9 Mo–O (2.02 Å) bonds per nm², besides 1.0 La–O (3.23 Å) contacts, for the two new faces together.", "The slab's two sides differ, so its energy and stress are their means, and any pair of numbers is in the order of the terminations.", "In the slab, the orbitals that have a U started from the crystal's own filling. The free atoms were slightly shaken. The outer ions' other fillings weren't searched, and one may lie lower.", "The slab is bare and stoichiometric. A learned potential (PET-OMat) chose its cut and starting positions, from which r²SCAN+U relaxed it, with its middle held.", "The remaining notes are on the crystal's structure and ground state.", "The gap in r²SCAN+U may be too narrow, but a U on Mo or W can also open a gap in a crystal that is really a metal.", "r²SCAN+U can choose the wrong magnetic order, or give one to a crystal that really has none.", "A U can give moments to a compound with one d electron that really has none, as it does the metal SrVO₃, and VO₂, whose ions really pair.", "With a U, an order of the d orbitals can distort a crystal far more than it really does."], "caution": "Some of these results are doubtful; see the notes after them.", "values": {"mean_surface_energy_J_per_m2": null, "ionisation_energy_eV": null, "electron_affinity_eV": null}, "structure": {"cell": {"a": 11.149, "b": 7.716, "c": 7.625}, "sites": [["La", "2a", 0, 0.2414, 0], ["La", "2a", 0, 0.7419, 0.0624], ["La", "4b", 0.2216, 0.499, 0.73], ["La", "4b", 0.2244, 0.9982, 0.3407], ["Mo", "2a", 0, 0.2534, 0.5319], ["Mo", "2a", 0, 0.7527, 0.5366], ["O", "2a", 0, 0.0043, 0.4631], ["O", "2a", 0, 0.5037, 0.6081], ["O", "4b", 0.12, 0.7139, 0.344], ["O", "4b", 0.1214, 0.2148, 0.7324], ["O", "4b", 0.1259, 0.7906, 0.7065], ["O", "4b", 0.1311, 0.4956, 0.0109], ["O", "4b", 0.1316, 0.9974, 0.0641], ["O", "4b", 0.1336, 0.2922, 0.3842]], "relaxed_in": "r²SCAN+U (U = 2.7 eV on Mo)", "starting_structure": "a calculated one from the Materials Project", "slab": {"atoms": 88, "thickness_A": 12.7, "surface_cell": {"a": 7.62, "b": 13.56, "gamma": 90.0}}}, "ground_state": {"method": "r²SCAN+U", "program": "dft", "energy_above_hull_meV_per_atom": 6, "magnetic_order": "ferromagnetic", "kind_of_order_is_decided_in_this_method": false}, "notes_on_the_results": {"notes": ["The slab, or the cell that it's set against, may not have kept the crystal's state of spins and orbitals. So its figures are unreliable, and none is given as a value.", "The remaining notes are on the crystal's structure and ground state.", "The crystal's relaxation began in space group Pnma with 44 atoms in the primitive cell, and didn't keep that symmetry.", "The crystal lies 6 meV per atom above another structure of this formula, one from the Materials Project in space group P2_12_12_1.", "The magnetic order is undecided, since the lowest states are too close to rank with confidence.", "The gap depends on the order: in r²SCAN+U and on the same k-points, another state, with opposed spins and no net moment, has a gap that is 0.10 eV wider."], "on_the_method": {"known_error": "None applies, since it gives no value."}}, "run_times": {"this_property": ["The learned potential PET-OMat, first guess at the structure, which DFT may not use (44 atoms): 17 s on 4 vCPUs (AMD EPYC).", "The learned potential PET-OMat, screening and relaxations of candidate slabs, 4 runs: from 5.2 min (at most 96 atoms, 1 face) to 20 min (at most 200 atoms, 7 faces) on 16 vCPUs (Intel Xeon), summing to 48 min.", "r²SCAN+U single point, 4 runs (132 atoms, spin-polarised, cell with vacuum): from 28 min (6 k-points) to 4.3 h (28 k-points) on 32 vCPUs, summing to 7.3 h.", "r²SCAN+U single point, 18 runs (spin-polarised): from 33 s (44 atoms, 24 k-points) to 12 min (132 atoms, 6 k-points, cell with vacuum) on 16 vCPUs (AMD EPYC), summing to 86 min.", "r²SCAN+U relaxation in a fixed cell, 10 runs (spin-polarised): from 4.3 min (44 atoms, 24 k-points, 13 steps) to 25 min (88 atoms, 6 k-points, cell with vacuum, 16 steps) on 16 vCPUs (AMD EPYC), summing to 2.0 h.", "r²SCAN+U relaxation in a fixed cell (132 atoms, 6 k-points, spin-polarised, cell with vacuum, 9 steps): 10 min on 32 vCPUs (AMD EPYC).", "r²SCAN+U single point with band energies, 2 runs (spin-polarised): 34 s (44 atoms, 18 k-points, bands at 1 k-point) and 16 min (132 atoms, 12 k-points, bands at 17 k-points, cell with vacuum) on 16 vCPUs (AMD EPYC).", "HSE06 single point with band energies (44 atoms, 18 k-points, bands at 2 k-points, spin-polarised): 3.2 min on 32 vCPUs (AMD EPYC).", "PBEsol+U single point, 2 runs (44 atoms, 4 k-points, spin-polarised): 26 to 30 s each on 4 vCPUs.", "PBEsol+U search for the lowest filling of the orbitals (44 atoms, 4 k-points, spin-polarised, light settings): 11 min on 4 vCPUs (AMD EPYC).", "HSE06 single point with band energies (44 atoms, 18 k-points, bands at 2 k-points, spin-polarised): 17 min on 32 vCPUs (AMD EPYC).", "Together these used 322 vCPU-hours.", "These runs were for 7 cuts of its faces together."]}}